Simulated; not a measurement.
{"formula": "BiCu2O2(PO4)", "space_group": "Pnma", "property": "phonon spectrum", "method": {"name": "harmonic phonons by finite displacements in r²SCAN", "program": "The DFT code for the forces and phonopy 4.13 for the interpolation, with our own scripts for the force constants and sums", "known_error": "In our tests of r²SCAN on magnetic insulators, mostly with a U, the highest optical frequency at Γ, without any longitudinal shift, was typically 1% from the measured one and at worst 35% (17 crystals), and the entropy, which lacks the spins' part, up to 22% too low (4)."}, "notes": ["The force constants are from frozen waves at 8 distinct wavevectors, on a superlattice that is at least 10 Å across.", "Its magnetic state has less symmetry than its space group, as has any distortion that comes with it, which can split modes, and where it makes two kinds of one named point, the softer is listed.", "The LO–TO splitting is from Born charges and ε∞ found by perturbation theory with PBEsol+U, on the crystal as relaxed in PBEsol+U, with a U of 7 eV on Cu, so the longitudinal modes and the highest frequency are less sure than the rest.", "The sums over the modes are given whether or not the crystal survives to each temperature, and leave out anharmonicity, thermal expansion and the spins' part.", "An instability between the calculated wavevectors could be missed, as could a weak one to a uniform strain.", "The Debye temperature is that of a Debye spectrum with the same mean frequency, and can lie far from the usual one, which rests on the sound waves.", "The dispersion's lines are in the reciprocal axes of the conventional cell, and run from Γ up to the wave that doubles the primitive cell. A point with * is interpolated, which is least sure for the lowest branches, and can make a real mode imaginary. At ζ = 0 the longitudinal modes have their shift for that direction. The moments make some equivalent directions unlike. Each line is only one of those, and its indices don't say which. Only the lowest and the highest modes are listed, and … stands for the rest.", "Wavevectors q are in the reciprocal axes of the conventional cell.", "The vibrations are calculated without spin–orbit coupling, which can shift them with such heavy atoms.", "The remaining notes are on the crystal's structure and ground state.", "r²SCAN binds monovalent Cu in oxides too weakly against divalent Cu and the metal, by about 0.1 eV for each Cu atom in our test against measurement. So it makes Cu₂O unstable against CuO and Cu, though the real one is stable.", "r²SCAN can choose the wrong magnetic order, or give one to a crystal that really has none."], "caution": "The crystal's structure or ground state is in some doubt; see the notes after the results.", "values": {"has_imaginary_modes": false, "highest_frequency_cm-1": 1136, "optical_frequencies_at_gamma_cm-1": [36, 51, 65, 70, 73, 75, 78, 80, 84, 85, 102, 102, 112, 112, 112, 112, 117, 119, 121, 125, 126, 134, 136, 138, 141, 145, 149, 151, 158, 162, 166, 171, 175, 175, 181, 186, 190, 199, 199, 204, 204, 204, 207, 216, 228, 233, 237, 245, 263, 268, 273, 277, 278, 288, 291, 301, 304, 316, 323, 359, 364, 383, 386, 388, 390, 391, 395, 404, 411, 430, 431, 440, 451, 460, 464, 464, 466, 475, 482, 482, 489, 491, 523, 529, 535, 535, 539, 541, 546, 555, 559, 562, 571, 592, 593, 597, 601, 622, 622, 633, 633, 902, 903, 916, 916, 935, 940, 944, 946, 1009, 1014, 1022, 1047, 1082, 1083, 1103, 1135], "frequencies_at_zone_boundary_cm-1": {"q = (1/2, 0, 0)": [26, 26, 35, 35, 60, 60, 71, 71, 78, 78, 79, 79, 92, 92, 99, 99, 112, 112, 118, 118, 120, 120, 128, 128, 132, 132, 136, 136, 149, 149, 160, 160, 166, 166, 172, 172, 184, 184, 195, 195, 198, 198, 205, 205, 208, 208, 220, 220, 237, 237, 256, 256, 274, 274, 278, 278, 286, 286, 310, 310, 316, 316, 361, 361, 385, 385, 389, 389, 394, 394, 408, 408, 431, 431, 451, 451, 460, 460, 466, 466, 478, 478, 487, 487, 523, 523, 535, 535, 538, 538, 540, 540, 558, 558, 572, 572, 592, 592, 600, 600, 622, 622, 633, 633, 903, 903, 916, 916, 942, 942, 946, 946, 1011, 1011, 1044, 1044, 1083, 1083, 1136, 1136], "q = (0, 0, 1/2)": [36, 36, 50, 50, 62, 62, 66, 66, 87, 87, 93, 93, 99, 99, 101, 101, 107, 107, 112, 112, 115, 115, 127, 127, 133, 133, 145, 145, 148, 148, 156, 156, 160, 160, 172, 172, 184, 184, 185, 185, 201, 201, 206, 206, 210, 210, 216, 216, 241, 241, 245, 245, 269, 269, 280, 280, 289, 289, 308, 308, 316, 316, 365, 365, 389, 389, 393, 393, 402, 402, 413, 413, 429, 429, 438, 438, 454, 454, 464, 464, 489, 489, 493, 493, 506, 506, 537, 537, 538, 538, 542, 542, 556, 556, 564, 564, 595, 595, 607, 607, 624, 624, 633, 633, 903, 903, 916, 916, 938, 938, 944, 944, 1021, 1021, 1036, 1036, 1100, 1100, 1108, 1108], "q = (1/2, 0, 1/2)": [37, 37, 52, 52, 61, 61, 62, 62, 92, 92, 93, 93, 94, 94, 99, 99, 108, 108, 116, 116, 124, 124, 124, 124, 129, 129, 142, 142, 151, 151, 159, 159, 159, 159, 171, 171, 183, 183, 188, 188, 195, 195, 204, 204, 213, 213, 213, 213, 243, 243, 246, 246, 266, 266, 279, 279, 292, 292, 310, 310, 313, 313, 364, 364, 390, 390, 394, 394, 402, 402, 414, 414, 428, 428, 438, 438, 454, 454, 458, 458, 489, 489, 493, 493, 514, 514, 533, 533, 538, 538, 538, 538, 559, 559, 563, 563, 595, 595, 606, 606, 624, 624, 633, 633, 903, 903, 916, 916, 939, 939, 943, 943, 1022, 1022, 1036, 1036, 1101, 1101, 1107, 1107], "q = (0, 1/2, 1/2)": [52, 52, 62, 62, 77, 77, 84, 84, 87, 87, 92, 92, 109, 109, 116, 116, 124, 124, 127, 127, 138, 138, 141, 141, 154, 154, 162, 162, 163, 163, 173, 173, 180, 180, 181, 181, 198, 198, 206, 206, 214, 214, 215, 215, 240, 240, 241, 241, 242, 242, 254, 254, 262, 262, 270, 270, 279, 279, 285, 285, 366, 366, 367, 367, 389, 389, 393, 393, 397, 397, 403, 403, 447, 447, 454, 454, 478, 478, 488, 488, 499, 499, 510, 510, 531, 531, 534, 534, 541, 541, 546, 546, 553, 553, 562, 562, 575, 575, 578, 578, 588, 588, 590, 590, 912, 912, 914, 914, 964, 964, 968, 968, 1012, 1012, 1015, 1015, 1089, 1089, 1090, 1090], "q = (0, 1/2, 0)": [54, 56, 59, 60, 66, 66, 73, 73, 105, 105, 106, 106, 108, 108, 119, 119, 120, 120, 121, 122, 138, 138, 141, 143, 154, 155, 155, 156, 166, 166, 170, 170, 176, 178, 178, 179, 195, 197, 199, 200, 211, 212, 215, 216, 237, 237, 238, 239, 250, 251, 251, 252, 267, 267, 268, 268, 281, 281, 291, 291, 368, 369, 369, 370, 387, 388, 390, 393, 395, 395, 396, 406, 443, 447, 451, 452, 483, 487, 487, 489, 496, 499, 511, 512, 526, 530, 530, 532, 542, 542, 546, 546, 554, 554, 559, 562, 577, 578, 579, 581, 590, 590, 590, 591, 912, 913, 914, 914, 966, 966, 973, 974, 1012, 1013, 1016, 1017, 1086, 1086, 1086, 1086], "q = (1/2, 1/2, 0)": [56, 56, 57, 57, 70, 70, 70, 70, 105, 105, 106, 106, 111, 111, 112, 112, 121, 121, 121, 121, 140, 140, 140, 140, 157, 157, 157, 157, 163, 163, 164, 164, 182, 182, 183, 183, 196, 196, 198, 198, 214, 214, 216, 216, 236, 236, 237, 237, 250, 250, 252, 252, 267, 267, 268, 268, 285, 285, 286, 286, 368, 368, 370, 370, 389, 389, 391, 391, 395, 395, 401, 401, 445, 445, 452, 452, 485, 485, 486, 486, 498, 498, 512, 512, 527, 527, 529, 529, 546, 546, 547, 547, 555, 555, 556, 556, 578, 578, 580, 580, 590, 590, 591, 591, 913, 913, 913, 913, 969, 969, 970, 970, 1014, 1014, 1015, 1015, 1086, 1086, 1086, 1086], "q = (1/2, 1/2, 1/2)": [59, 59, 59, 59, 77, 77, 77, 77, 92, 92, 92, 92, 112, 112, 112, 112, 125, 125, 125, 125, 139, 139, 140, 140, 156, 156, 157, 157, 169, 169, 170, 170, 180, 180, 181, 181, 201, 201, 202, 202, 214, 214, 215, 215, 240, 240, 241, 241, 248, 248, 248, 248, 266, 266, 267, 267, 281, 281, 283, 283, 366, 366, 366, 366, 390, 390, 392, 392, 397, 397, 403, 403, 448, 448, 454, 454, 480, 480, 486, 486, 500, 500, 510, 510, 530, 530, 531, 531, 546, 546, 546, 546, 557, 557, 557, 557, 576, 576, 577, 577, 589, 589, 589, 589, 912, 912, 913, 913, 965, 965, 966, 966, 1013, 1013, 1014, 1014, 1089, 1089, 1090, 1090]}, "dispersion_cm-1": {"(ζ, 0, 0)": {"ζ = 0": [0, 0, 0, 36, 51, 65, 70, 73, 75, 78, 80, 84, 85, 102, 109, 112, 112, 112, "…", 1047, 1082, 1083, 1134, 1135], "ζ = 1/4*": [14, 18, 32, 33, 47, 69, 70, 74, 76, 78, 79, 81, 85, 100, 103, "…", 1046, 1082, 1083, 1135, 1136], "ζ = 1/2": [26, 26, 35, 35, 60, 60, 71, 71, 78, 78, 79, 79, 92, 92, 99, 99, 112, 112, 118, 118, 120, 120, 128, 128, 132, 132, 136, 136, 149, 149, "…", 946, 946, 1011, 1011, 1044, 1044, 1083, 1083, 1136, 1136]}, "(0, ζ, 0)": {"ζ = 0": [0, 0, 0, 36, 51, 70, 73, 75, 78, 80, 84, 85, 102, 102, 112, 112, 112, 112, "…", 1047, 1082, 1083, 1103, 1135], "ζ = 1/4*": [33, 42, 51, 56, 64, 65, 78, 79, 98, 102, 102, 108, 108, 113, 114, "…", 1036, 1081, 1082, 1096, 1112], "ζ = 1/2": [54, 56, 59, 60, 66, 66, 73, 73, 105, 105, 106, 106, 108, 108, 119, 119, "…", 1016, 1017, 1086, 1086, 1086, 1086]}, "(0, 0, ζ)": {"ζ = 0": [0, 0, 0, 36, 51, 65, 70, 73, 75, 78, 80, 84, 85, 102, 102, 112, 112, 112, "…", 1047, 1083, 1103, 1106, 1135], "ζ = 1/4*": [26, 28, 36, 51, 61, 61, 66, 71, 76, 80, 80, 86, 89, 99, 101, "…", 1044, 1089, 1103, 1106, 1124], "ζ = 1/2": [36, 36, 50, 50, 62, 62, 66, 66, 87, 87, 93, 93, 99, 99, 101, 101, 107, 107, 112, 112, 115, 115, 127, 127, 133, 133, 145, 145, 148, 148, "…", 944, 944, 1021, 1021, 1036, 1036, 1100, 1100, 1108, 1108]}}, "density_of_states": {"bin_width_cm-1": 100, "percent_of_modes": [10, 24, 16, 8, 12, 15, 3, 0, 0, 7, 6, 1]}, "mean_frequency_cm-1": 395, "mean_frequency_by_element_cm-1": {"Bi": 104, "Cu": 202, "P": 624, "O": 470}, "debye_temperature_of_the_mean_frequency_K": 758, "widest_gap_cm-1": 269, "branch_groups": [{"branches": 104, "range_cm-1": [0, 633], "kinetic_energy_percent": {"O": 59, "Cu": 23, "Bi": 12}}, {"branches": 8, "range_cm-1": [902, 979], "kinetic_energy_percent": {"O": 77, "P": 23}}, {"branches": 4, "range_cm-1": [1008, 1047], "kinetic_energy_percent": {"O": 66, "P": 33}}, {"branches": 4, "range_cm-1": [1080, 1136], "kinetic_energy_percent": {"O": 57, "P": 43}}], "zero_point_energy_meV_per_atom": 73.5, "vibrational_free_energy_meV_per_atom": {"50 K": 73, "100 K": 71, "200 K": 61, "298 K": 43, "600 K": -45, "1000 K": -216}, "vibrational_entropy_J_per_K_mol_atoms": {"50 K": 1.8, "100 K": 5.9, "200 K": 13.9, "298 K": 20.5, "600 K": 34.9, "1000 K": 46.8}, "isochoric_heat_capacity_J_per_K_mol_atoms": {"50 K": 3.6, "100 K": 8.5, "200 K": 14.7, "298 K": 18.2, "600 K": 22.5, "1000 K": 24.0}, "isochoric_specific_heat_at_298_K_J_per_g_K": 0.394, "mean_on_site_force_constant_N_per_m": {"Bi": 192, "Cu": 199, "P": 945, "O": 276}, "rms_displacement_along_one_axis_at_298_K_Å": {"Bi": 0.082, "Cu": 0.082, "P": 0.07, "O": 0.095}, "rms_displacement_along_one_axis_at_0_K_Å": {"Bi": 0.032, "Cu": 0.042, "P": 0.04, "O": 0.058}, "rms_displacement_by_axis_at_298_K_Å": {"Bi": {"a": 0.08, "b": 0.087, "c": 0.08}, "Cu": {"a": 0.093, "b": 0.071, "c": 0.081}, "P": {"a": 0.07, "b": 0.066, "c": 0.073}, "O": {"a": 0.101, "b": 0.094, "c": 0.089}}}, "structure": {"cell": {"a": 11.847, "b": 5.154, "c": 7.824}, "sites": [["Bi", "4c", 0.11, 0.25, 0.0255], ["Cu", "4c", 0.4131, 0.25, 0.1846], ["Cu", "4c", 0.4319, 0.25, 0.8186], ["P", "4c", 0.1976, 0.25, 0.4609], ["O", "4c", 0.2322, 0.25, 0.2724], ["O", "4c", 0.3007, 0.25, 0.5759], ["O", "8d", 0.0055, 0.5039, 0.8226], ["O", "8d", 0.1242, 0.0022, 0.4932]], "relaxed_in": "r²SCAN", "starting_structure": "a measured one from the Crystallography Open Database"}, "ground_state": {"method": "r²SCAN", "program": "dft", "energy_above_hull_meV_per_atom": 30, "magnetic_order": "antiferromagnetic"}, "notes_on_the_results": {"notes": ["The optical frequencies at Γ are without the shift of the longitudinal modes, which takes none above the highest.", "The zone's boundary is listed only where a wave doubles the cell. The softest mode there has 62% of its kinetic energy on Bi, 20% on Cu and 14% on O, and moves the atoms mostly along b. Bi moves furthest.", "The forces are those of its calculated antiferromagnetic order at 0 K.", "The remaining notes are on the crystal's structure and ground state.", "In its magnetic order, a distortion shifts atoms by up to 0.02 Å, which is averaged out in the structure that is given.", "Without a U, the gap in r²SCAN of a compound with moments on an open d shell can be several times too narrow."]}, "run_times": {"this_property": ["r²SCAN single point, 271 runs (spin-polarised): from 84 s (80 atoms, 24 k-points) to 8.7 min (160 atoms, 12 k-points) on 16 vCPUs (AMD EPYC), summing to 20 h.", "PBEsol+U single point, 3 runs (80 atoms, spin-polarised): from 25 s (12 k-points) to 79 s (48 k-points) on 16 vCPUs (AMD EPYC), summing to 2.2 min.", "PBEsol+U search for the lowest filling of the orbitals (80 atoms, 4 k-points, spin-polarised, light settings): 1.7 min on 4 vCPUs (AMD EPYC).", "PBEsol+U relaxation (80 atoms, 12 k-points, spin-polarised, 7 steps): 50 s on 16 vCPUs (AMD EPYC).", "PBEsol+U single point with band energies, 2 runs (80 atoms, 48 k-points, spin-polarised): 2.1 min (bands at 20 k-points) and 2.6 min (bands at 51 k-points) on 16 vCPUs (AMD EPYC).", "PBEsol+U DFPT permittivity and Born charges with their ground state (80 atoms, 24 k-points, 96-point k-mesh for the field's response in a reduced basis, spin-polarised): 52 min on 32 vCPUs (Intel Xeon).", "phonopy, phonon spectrum and thermal properties from given force constants (40 atoms): 27 s on 4 vCPUs (Intel Xeon).", "phonopy, phonon density of states from given force constants (40 atoms): 4 s on 4 vCPUs (Intel Xeon).", "phonopy, phonon dispersion from given force constants (40 atoms): 3 s on 4 vCPUs (Intel Xeon).", "Together these used 350 vCPU-hours."]}}